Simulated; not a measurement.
{"formula": "WMo8", "space_group": "I4/mmm", "property": "optical response and colour of a metal", "method": {"name": "r²SCAN", "program": "dft", "known_error": "In our tests on 21 metals, its reflectance near 633 nm missed the measured one by 4 percentage points in the median, but by 19 to 28 in copper, TiN and AuAl₂, and in an earlier test by 38 in VN."}, "notes": ["The spectrum is that of independent particles, without local fields or spin–orbit coupling. The free electrons' damping isn't calculated, but taken as 0.1 eV. The transitions between bands are smeared by 0.1 eV, and their lifetimes, which would smooth peaks and dips, are left out.", "A reflectance is a flat surface's at normal incidence, and the colour is that of its mirror reflection in daylight. They and ε are means over polarisations. The film is free-standing and has that mean ε, and the sunlight is AM1.5G. The sphere is far smaller than the wavelength, and a value for a range is a mean over photon energy.", "The lowest plasmon is taken as the first energy at which ε₁ rises through zero with an ε₂ under 2, or under 5 if that zero is sharp. The strongest peak of energy loss can lie far higher. Over 8 eV ε₁ often grazes zero, so the plasmon can be many eV wide, and another zero could have counted. Its energy hasn't been tested against measurement."], "structure": {"cell": {"a": 9.459, "c": 3.152}, "sites": [["W", "2a", 0, 0, 0], ["Mo", "8h", 0.3333, 0.3333, 0], ["Mo", "8i", 0.3335, 0, 0]], "relaxed_in": "r²SCAN", "starting_structure": "a calculated one from the Open Quantum Materials Database"}, "values": {"unscreened_plasma_energy_of_free_electrons_eV": 8.13, "least_unscreened_plasma_energy_over_polarisations_eV": 8.07, "polarisation_of_plasmon_and_onset": "none, as they are those of the mean ε", "lowest_plasmon_eV": 11.13, "interband_onset_eV": null, "reflectance_percent": {"450 nm": 60, "550 nm": 59, "633 nm": 59, "650 nm": 59}, "permittivity_at_633_nm": {"ε1": 3.5, "ε2": 31}, "interband_ε2": {"0.5 eV": 15, "0.75 eV": 19, "1 eV": 20, "1.25 eV": 18, "1.5 eV": 21, "2 eV": 30, "3 eV": 25, "5 eV": 23}, "colour_CIELAB": {"L*": 81, "a*": 1, "b*": -1, "C*": 1}, "sunlight_absorbed_by_an_opaque_piece_percent": 34, "daylight_through_a_10_nm_film_percent": 14, "width_of_hyperbolic_range_eV": 0.0, "absorption_of_a_small_sphere_in_water_um2_per_um3": {"400 to 700 nm": 8.9, "700 to 1350 nm": 4.7}, "mean_interband_ε2_from_800_to_2500_nm": 19}, "ground_state": {"method": "r²SCAN", "program": "dft", "energy_above_hull_meV_per_atom": 5, "magnetic_order": "none"}, "notes_on_the_results": {"notes": ["The free electrons' plasma energy is 8.13 eV (8.1 across c and 8.2 along c). The mean ε₁ first rises through zero at 1.50 eV, but with an ε₂ of 23 that is too damped to count as a plasmon. The lowest zero that is sharp, or has little loss, is the plasmon at 11.13 eV.", "Up to 8 eV, the mean ε₂ of the transitions between bands has local peaks of 32 at 2.5 eV and 29 at 4.6 eV. It is already over 1 at 0.3 eV, the lowest energy that is looked at, so no onset is given. A clear window, in which it stays under 1 just above the plasmon, is looked for only where the plasmon lies under 5 eV.", "Between 0.5 and 5 eV, a small sphere of it in water absorbs with its most prominent peak at 1.44 eV, where its cross-section for each volume is 7.0 μm² per μm³ and ε is −3.2 + 22i for the polarisation that absorbs most. By 5 eV that cross-section has risen further, to 18. The sphere's plasmon needs ε₁ near −3.5 and a small ε₂."]}, "run_times": {"this_property": ["r²SCAN single point with independent-particle optics (9 atoms, 648 k-points, 88 empty bands): 19 min on 4 vCPUs (AMD EPYC)."]}}